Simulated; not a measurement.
{"formula": "CaY2ScS4", "space_group": "P2/m", "property": "orbital make-up of the electronic states", "method": {"name": "r²SCAN, with Löwdin's projections of the states", "program": "our DFT code", "known_error": "In our tests on 61 crystals, our DFT code and VASP agreed within 0.05 eV on a centre and 1 point on a share nine times in ten, but another choice of orbitals often changes a share by 10 to 60% of itself, and typically moves a centre by 0.1 eV, or by 0.3 for an early metal's d and 0.7 for a metal's p."}, "notes": ["Our DFT code projects the states on free atoms' orbitals, made orthogonal by Löwdin's method, and our own script averages over energy, so counts and shares are approximate.", "A shell's centre is the mean energy of the middle 80% of its filled states, over all its element's atoms, and its marks are the means around their 10% and 90% points. Its count includes its share of the bonds, so a formally empty shell has one too.", "Energies are from the Fermi level, and states are counted down to −17 eV. A shell may have gaps between its marks, so its centre is a mean and needn't be a level. Weight in a distant band can pull a mark far out, and the centre too.", "Densities of states are of both spins, and are converged to about 5%, except beside narrow peaks and in dips. Those at the Fermi level are averaged over about 0.1 eV, so beside a steep edge they take in its tail.", "The rest of the states lies in shells that aren't named, such as most elements' outer s, or in no orbital, as between the atoms. Most metals' empty p shells aren't projected on, so their neighbours' counts and shares take in part of that weight.", "The empty d shell of Ca is projected on for the shares, and not for the counts.", "The d shells of Ca, Y and Sc are wide enough to take in part of the neighbours' states, so their weight in the filled states and at the Fermi level can be too high."], "values": {"filled_shells": {"Y 4d": {"electrons_per_atom": 2.2, "centre_eV": null, "lower_mark_eV": null, "upper_mark_eV": -0.3}, "Sc 3d": {"electrons_per_atom": 1.9, "centre_eV": -3.25, "lower_mark_eV": null, "upper_mark_eV": -0.2}, "S 3p": {"electrons_per_atom": 4.9, "centre_eV": -5.35, "lower_mark_eV": -6.5, "upper_mark_eV": -4.4}}, "states_at_the_fermi_level_per_eV_per_atom": 0.41, "mean_states_per_eV_per_atom_in_ranges_from_the_fermi_level": {"−1.5 to 0 eV": 0.24, "−0.3 to 0 eV": 0.35, "0 to 0.3 eV": 0.47, "0 to 1.5 eV": 0.72}, "shares_at_the_fermi_level_percent": {"Y 4d": 45, "Sc 3d": 33, "S 3p": 8, "Ca 3d": 7, "the rest": 7}, "states_at_the_fermi_level_per_eV_per_atom_of_its_element": {"Ca 3d": 0.24, "Y 4d": 0.75, "Sc 3d": 1.08, "S 3p": 0.063}}, "structure": {"cell": {"a": 6.706, "b": 3.868, "c": 6.717, "beta": 109.3}, "sites": [["Ca", "1a", 0, 0, 0], ["Y", "1e", 0.5, 0.5, 0], ["Y", "1g", 0.5, 0, 0.5], ["Sc", "1f", 0, 0.5, 0.5], ["S", "2m", 0.2404, 0, 0.7399], ["S", "2n", 0.2463, 0.5, 0.2564]], "relaxed_in": "r²SCAN", "starting_structure": "a calculated one from the Alexandria database"}, "ground_state": {"method": "r²SCAN", "program": "our DFT code", "energy_above_hull_meV_per_atom": 41, "magnetic_order": "none"}, "notes_on_the_results": {"notes": ["Part of Y 4d lies far down, among the s bands, which pull its lower mark down to −12.1 eV, and can pull its centre too, which comes out at −4.38 eV, so neither is given as a value.", "Part of Sc 3d lies far down, among the s bands, which pull its lower mark down to −9.0 eV, so that isn't given as a value.", "Within 1.5 eV of the Fermi level the density of states, per eV and atom and averaged over about 0.1 eV, is highest (1.14) at the upper end of that range. Within 1.5 eV of the Fermi level it is lowest (0.094) at the lower end of that range."]}, "run_times": {"this_property": ["Our DFT code, r²SCAN single point with density of states, 2 runs (8 atoms, 324 k-points, 2,057-point k-mesh for the density of states): 20 to 27 s each on 16 vCPUs (AMD EPYC).", "Of these, the runs added for the analysis of the shells (methods run: r²SCAN) used 5.3 vCPU-minutes.", "Of these, the runs added for the analysis of the Fermi level (methods run: r²SCAN) used 7.2 vCPU-minutes.", "A calculation may also rest on runs that weren't added for it."]}}